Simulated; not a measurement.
{"formula": "Ba2ThPoO6", "space_group": "R-3", "property": "refractive index and optical absorption", "method": {"name": "r²SCAN with spin–orbit coupling, by independent particles, with the shift that would give HSE06's gap without the coupling, and without excitons, local fields or phonons", "program": "dft", "known_error": "In our tests it missed 15 measured gaps of compounds of Tl, Pb or Bi by 0.4 eV on average, mostly too low, and eight refractive indices were 4% too high."}, "notes": ["Each transition is smeared by 0.1 eV, which limits how well an onset is placed.", "The remaining notes are on the crystal's structure and ground state.", "Rough estimates, from structures that learned potentials relaxed, put some other structures of this formula higher, and DFT didn't calculate them.", "Nearly all the compounds of Po from which the hull is built are copies of like elements' compounds, so a missing competing phase is likelier than usual.", "Without spin–orbit coupling, the gap in r²SCAN of a compound of Pb, Bi or Po can be far wider than the real one, as it is in PbTe and Bi₂Te₃.", "With spin–orbit coupling a gap in r²SCAN is usually too narrow, so it needn't be nearer the real one than the gap without."], "values": {"refractive_index_at_long_wavelengths": 2.19, "electronic_permittivity": 4.81, "refractive_index_at_589_nm": 2.3, "refractive_index_at_589_nm_by_polarisation": {"across c": 2.31, "along c": 2.28}, "birefringence_at_long_wavelengths": 0.032, "birefringence_at_589_nm": 0.025, "abbe_number": 12, "onset_of_direct_absorption_at_1_per_μm_eV": 2.99, "onset_above_band_gap_eV": 0.0, "onset_of_direct_absorption_at_10_per_μm_eV": 3.32, "direct_absorption_at_589_nm_per_μm": 0, "efficiency_of_an_ideal_solar_cell_0.5_μm_thick_by_direct_absorption_percent": 4.6}, "structure": {"cell": {"a": 6.332, "c": 15.267}, "sites": [["Ba", "6c", 0, 0, 0.2522], ["Th", "3a", 0, 0, 0], ["Po", "3b", 0, 0, 0.5], ["O", "18f", 0.0055, 0.4267, 0.2501]], "relaxed_in": "r²SCAN", "starting_structure": "a guess, made by putting other elements into another crystal's structure, with its cell estimated from like compounds, by learned potentials and a fit to DFT's volumes"}, "ground_state": {"method": "r²SCAN", "program": "dft", "energy_above_hull_meV_per_atom": 14, "magnetic_order": "none"}, "notes_on_the_results": {"notes": ["Every transition is moved up by 0.62 eV, which without the coupling would make the least direct gap 4.03 eV, as in HSE06. The coupling narrows r²SCAN's least direct gap by 1.04 eV, to 2.36 eV, which the shift makes 2.99 eV. It narrows r²SCAN's band gap by 1.04 eV, and the same change turns the 4.03 eV in HSE06 into 2.99 eV.", "All polarisations reach 1 per μm together, at 2.99 eV.", "Up to 10 eV, the mean ε₂, smoothed by 0.1 eV, has peaks of 3.0 at 3.6 eV, 4.0 at 5.3 eV and 7.3 at 8.0 eV.", "Sunlight (AM1.5G) offers 1.9 mA/cm² above the band gap of 2.99 eV, of which a film 500 nm thick on a mirror, with no reflection at its front, absorbs 1.9. With only the radiative loss of a perfect absorber with that gap, a film's efficiency would be 4.6%.", "Without the coupling, by the same functional and shift, absorption would reach 1 per μm at 4.03 eV, which is at its band gap of 4.03 eV; the spread between polarisations would be 0.11 eV; the index at 589 nm would be 2.21; the Abbe number would be 22.6; a film's efficiency would be 0.0%."]}, "run_times": {"this_property": ["r²SCAN single point (10 atoms, 4×4×4 k-mesh): 5 s on 4 vCPUs (AMD EPYC).", "HSE06 single point with band energies (10 atoms, 3×3×3 k-mesh, bands at 4 k-points): 20 s on 16 vCPUs (Intel Xeon).", "r²SCAN+SOC single point with band energies (10 atoms, 4×4×4 k-mesh, with a search for the band edges over many further k-points): 53 s on 16 vCPUs (AMD EPYC).", "r²SCAN+SOC single point with independent-particle optics (10 atoms, 5×5×5 k-mesh, 15×15×15 k-mesh for the optics, 116 empty bands): 30 min on 16 vCPUs (AMD EPYC).", "r²SCAN single point with independent-particle optics (10 atoms, 5×5×5 k-mesh, 15×15×15 k-mesh for the optics, 58 empty bands): 3.0 min on 16 vCPUs (Intel Xeon).", "r²SCAN single point with independent-particle optics (10 atoms, 98 k-points, 58 empty bands, k·p interpolation between the k-points): 95 s on 4 vCPUs (AMD EPYC).", "Together these used 9.3 vCPU-hours."]}}